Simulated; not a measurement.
{"formula": "MnTaO4", "space_group": "C2/m", "property": "magnetic ordering temperature, exchange couplings and magnons", "method": {"name": "r²SCAN+U (U = 1.7 eV on Mn) fit to collinear orders' energies, with a classical Monte Carlo", "program": "The DFT code and UppASD 6.0.2", "known_error": "On oxides and fluorides with a U it was mostly too low, and came within a quarter of the measured ordering temperature for 7 of 9 in our first test but only 1 of 11 in a second, where it gave 0.1 to 2 times the measured one, and it was far too high for a ferromagnetic iodide."}, "notes": ["The couplings are from the energies of collinear orders, with the relaxed crystal held. 19 runs were made, in cells of up to 24 atoms. The k-meshes have 36 to 72 points.", "The magnons are from linear spin-wave theory without anisotropy.", "The Curie–Weiss temperature is much rougher than an ordering temperature, and can have the wrong sign where couplings compete.", "A coupling's neighbours are the number of such pairs that an atom of its first site has, on average.", "With the same couplings, quantum spins S would have mean-field and Curie–Weiss temperatures (S + 1)/S times as large as these classical ones.", "With a U the couplings and magnons may still be too strong. Classical spins order too low, which can hide that in the temperature.", "The values leave out spin–orbit coupling.", "The remaining notes are on the crystal's structure and ground state.", "In our tests on oxides, the gap in r²SCAN with a U missed measured ones by 0.5 eV on average, and was about as often too wide as too narrow.", "r²SCAN+U can choose the wrong magnetic order, or give one to a crystal that really has none."], "caution": "The crystal's structure or ground state is in some doubt; see the notes after the results.", "structure": {"cell": {"a": 13.091, "b": 3.828, "c": 6.505, "beta": 109.33}, "sites": [["Mn", "4i", 0.1972, 0, 0.3207], ["Ta", "4i", 0.1019, 0, 0.7234], ["O", "4i", 0.05, 0, 0.3623], ["O", "4i", 0.144, 0, 0.0217], ["O", "4i", 0.251, 0, 0.6372], ["O", "4i", 0.371, 0, 0.3021]], "relaxed_in": "r²SCAN+U (U = 1.7 eV on Mn)", "starting_structure": "a calculated one from the Alexandria database"}, "values": {"neel_temperature_K": 39, "mean_field_temperature_K": 97, "curie_weiss_temperature_K": -95, "model_keeps_the_order": true, "magnon_bandwidth_meV": 13, "fastest_magnon_speed_km_per_s": 3.8, "slowest_magnon_speed_km_per_s": 1.7, "mean_spins_with_what_they_induce_μB": {"Mn": 4.0}, "chief_couplings": [{"pair": "Mn–Mn", "distance_Å": 2.98, "neighbours": 2, "spins": "opposed", "J_meV": -11.0}, {"pair": "Mn–Mn", "distance_Å": 3.83, "neighbours": 2, "spins": "parallel", "J_meV": 0.22}, {"pair": "Mn–Mn", "distance_Å": 5.18, "neighbours": 2, "spins": "opposed", "J_meV": -0.22}, {"pair": "Mn–Mn", "distance_Å": 5.46, "neighbours": 1, "spins": "opposed", "J_meV": -1.7}, {"pair": "Mn–Mn", "distance_Å": 6.33, "neighbours": 1, "spins": "opposed", "J_meV": -0.6}, {"pair": "Mn–Mn", "distance_Å": 6.5, "neighbours": 2, "spins": "parallel", "J_meV": 0.2}, {"pair": "Mn–Mn", "distance_Å": 6.67, "neighbours": 2, "spins": "opposed", "J_meV": -0.03}, {"pair": "Mn–Mn", "distance_Å": 6.82, "neighbours": 4, "spins": "parallel", "J_meV": -0.15}]}, "ground_state": {"method": "r²SCAN+U", "program": "dft", "energy_above_hull_meV_per_atom": 23, "magnetic_order": "antiferromagnetic"}, "notes_on_the_results": {"notes": ["They are fitted to E = −Σ J e·e over pairs of unit vectors, so a positive J favours parallel spins. There are 9 couplings, out to 7.4 Å, which take in those of longer bonds. Of the couplings, 1 is too small to tell from none, and taken as none. The fit has no separate term for one bond within that reach, at 6.18 Å, so its coupling is either missing or taken in by others. The fit misses the energies by 0.03 meV per spin, where those energies span 25 meV per spin.", "All of one atom's couplings add up to: Mn +25.1 meV. In such a sum each counts as positive where it favours this order. In the model, parallel spins lie 25 meV per spin above this order, with the structure held.", "In the model this order is stable against every small turn, so no spiral, canting or other order lies lower.", "The remaining notes are on the crystal's structure and ground state.", "The crystal lies 23 meV per atom above another structure of this formula, one from the Materials Project in space group P-1."]}, "run_times": {"this_property": ["r²SCAN+U single point, 2 runs (12 atoms, 72 k-points, spin-polarised): 13 to 17 s each on 4 vCPUs (AMD EPYC).", "r²SCAN+U single point, 17 runs (24 atoms, 36 k-points, spin-polarised): 9 to 18 s each on 16 vCPUs (AMD EPYC), summing to 3.4 min.", "UppASD, classical Heisenberg Monte Carlo temperature scan with the model's ground state and spin waves (2 spins and 16 couplings per cell, supercells of some thousands of spins): 18 s on 16 vCPUs (AMD EPYC).", "Together these used 60 vCPU-minutes."]}}